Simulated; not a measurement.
{"film": "amorphous In–Zn oxide (In:Zn = 1:1)", "defect": "none", "method": "Plane-wave PAW DFT in VASP 6.6.1, with the potentials In_d, Ga_d_GW, Zn, O and H, at 450 eV, in a periodic amorphous cell of about 72 metal atoms, made self-consistent at the one k-point (¼, ¼, ¼). Each run begins with a rough one in PBEsol, which in a charged cell gives a BRMIX warning, as it starts from neutral atoms. Every run is a single point at a structure that r²SCAN relaxed in our DFT code, in a cell that a learned potential had quenched. r²SCAN and LAK are meta-GGAs, and HSE06 is a screened hybrid. A shift is a core electron's binding energy, as XPS sees it, less its element's mean in the perfect cell. An initial-state shift has no hole, and is that of the depth of r²SCAN's 1s level, for the metals too. A shift with the hole comes from the cost in total energy of taking an electron from one atom's O 1s, In 3d, Ga 2p or Zn 2p shell and out of the cell, while the valence electrons relax, without spin, and the atoms and the other core electrons are held. That cost less the 1s level's depth is set against its mean over eight O, or two atoms of that metal, drawn at random from the perfect cell, and the difference is added to the initial-state shift. So a cell's drawn atoms of one element have the same mean shift in every method, and the methods' agreement on the metals is partly by construction. The crystals were relaxed in r²SCAN in VASP, and then run likewise. In, Ga and Zn count as bonded to O within 2.65, 2.35 and 2.5 Å, and to H within 2.45, 2.2 and 2.25, and H to O within 1.3.", "film's_making": "The film is modelled by 7 cubic, periodic and stoichiometric cells of 162 atoms, with no surface and no hydrogen of their own. A learned potential cooled each from a melt, at 10 K/ps from 1,900 to 700 K, at no pressure. 5 more of this film's cells were dropped for beginning to crystallise. r²SCAN relaxed the cells to zero pressure, though a cube keeps a shear stress of about 1 GPa, and aged them: it put a vacancy (neutral, and +2) or a proton at each O, or a hydride beside each metal atom, relaxed, undid that and relaxed again, and kept any form that was over 0.04 eV lower with no O–O or metal–metal bond. A wider search can still find lower ones. A sputtered or ALD film isn't made so, and its structure may differ.", "known_errors": "An initial-state shift can have the wrong sign beside a defect: in our first 450 or so defects, r²SCAN's hole added 0.4 to 1.0 eV at a hydroxyl, and took 0.3 to 1.0 eV from a metal with trapped electrons, 0.2 ± 0.1 from a hydride's metal and 0.1 ± 0.2 from an O beside a vacancy. Beside a charged defect that was alone, with no free carriers, the shifts would be roughly 0.2 eV higher for each positive charge and lower for each negative one, which can be 100% of them, and that isn't added. The few drawn atoms leave the zero of the shifts with a hole unsure by about 0.04 eV, or 8% of a shift of 0.5 eV. In five defects' cells, a cutoff of 600 eV or four k-points moved r²SCAN's shifts by at most 0.01 eV, or 2% of their mean size. Between gases, such shifts were within about 5% of those of PySCF with all electrons, though each metal had only two or three gases. No larger cell was tried, and no second code has repeated a film.", "lab_check": "Against hydroxyls' measured O 1s shifts in eight crystalline hydroxides and oxyhydroxides, r²SCAN's were 14% (0.16 eV) off on average, mostly too small, which passes our bar of 25%. LAK's and HSE06's were 12% off. In amorphous InGaZnO₄, ZnGa₂O₄ and ZnAl₂O₄, seven separations of O 1s from a metal's line, less the same in that metal's own oxide, were 92% (0.23 eV) off in r²SCAN, which misses that bar, though the sources themselves scatter by 0.1 to 0.3 eV. The shifts of metal–metal bonds in GaSe and InSe had the right sign and were 33% too small, but are too few for a test. No shift at a vacancy or a hydride was checked.", "series": "XPS shifts: perfect cells of amorphous In–Zn oxide (In:Zn = 1:1)", "cell": {"name": "cell 1", "atoms": "In36 Zn36 O90", "side_Å": 12.82, "film's_density_g/cm³": 6.32}, "atoms": [{"line": "In 3d of atom 8", "neighbours": "O at 2.05, 2.13, 2.14, 2.25, 2.36 and 2.41 Å; nearest metal Zn at 2.92 Å", "initial-state_shift_in_r²SCAN_eV": -0.19, "shift_with_the_hole_eV": {"r²SCAN": -0.16, "LAK": -0.18, "HSE06": -0.18}}, {"line": "In 3d of atom 27", "neighbours": "O at 2.15, 2.20, 2.21, 2.22, 2.36 and 2.39 Å; nearest metal In at 3.23 Å", "initial-state_shift_in_r²SCAN_eV": 0.45, "shift_with_the_hole_eV": {"r²SCAN": 0.42, "LAK": 0.44, "HSE06": 0.44}}, {"line": "Zn 2p of atom 47", "neighbours": "O at 1.86, 2.00, 2.02 and 2.05 Å; nearest metal Zn at 3.01 Å", "initial-state_shift_in_r²SCAN_eV": -0.29, "shift_with_the_hole_eV": {"r²SCAN": -0.31, "LAK": -0.32, "HSE06": -0.32}}, {"line": "Zn 2p of atom 64", "neighbours": "O at 1.95, 1.96, 2.00 and 2.12 Å; nearest metal Zn at 2.82 Å", "initial-state_shift_in_r²SCAN_eV": 0.22, "shift_with_the_hole_eV": {"r²SCAN": 0.24, "LAK": 0.25, "HSE06": 0.25}}, {"line": "O 1s of atom 74", "neighbours_(and_how_many_O_each_metal_has)": "Zn at 1.96 Å (4 O), In at 2.02 Å (5 O), In at 2.14 Å (6 O)", "initial-state_shift_in_r²SCAN_eV": -0.35, "shift_with_the_hole_eV": {"r²SCAN": -0.31, "LAK": -0.29, "HSE06": -0.33}}, {"line": "O 1s of atom 76", "neighbours_(and_how_many_O_each_metal_has)": "Zn at 1.90 Å (4 O), Zn at 2.04 Å (4 O), In at 2.11 Å (6 O), In at 2.21 Å (6 O)", "initial-state_shift_in_r²SCAN_eV": -0.11, "shift_with_the_hole_eV": {"r²SCAN": -0.01, "LAK": -0.04, "HSE06": -0.01}}, {"line": "O 1s of atom 83", "neighbours_(and_how_many_O_each_metal_has)": "Zn at 1.92 Å (4 O), Zn at 2.02 Å (4 O), Zn at 2.07 Å (4 O), In at 2.16 Å (5 O)", "initial-state_shift_in_r²SCAN_eV": 0.38, "shift_with_the_hole_eV": {"r²SCAN": 0.41, "LAK": 0.4, "HSE06": 0.41}}, {"line": "O 1s of atom 96", "neighbours_(and_how_many_O_each_metal_has)": "Zn at 2.01 Å (4 O), Zn at 2.05 Å (4 O), In at 2.18 Å (6 O), In at 2.19 Å (6 O)", "initial-state_shift_in_r²SCAN_eV": -0.23, "shift_with_the_hole_eV": {"r²SCAN": -0.24, "LAK": -0.25, "HSE06": -0.26}}, {"line": "O 1s of atom 104", "neighbours_(and_how_many_O_each_metal_has)": "In at 2.08 Å (5 O), In at 2.11 Å (5 O), In at 2.28 Å (6 O), In at 2.49 Å (6 O)", "initial-state_shift_in_r²SCAN_eV": 0.15, "shift_with_the_hole_eV": {"r²SCAN": 0.05, "LAK": 0.07, "HSE06": 0.08}}, {"line": "O 1s of atom 113", "neighbours_(and_how_many_O_each_metal_has)": "In at 2.10 Å (6 O), In at 2.18 Å (5 O), In at 2.20 Å (6 O), In at 2.22 Å (6 O)", "initial-state_shift_in_r²SCAN_eV": -0.05, "shift_with_the_hole_eV": {"r²SCAN": -0.07, "LAK": -0.07, "HSE06": -0.04}}, {"line": "O 1s of atom 140", "neighbours_(and_how_many_O_each_metal_has)": "Zn at 1.87 Å (4 O), Zn at 1.91 Å (4 O), In at 2.00 Å (5 O)", "initial-state_shift_in_r²SCAN_eV": -0.35, "shift_with_the_hole_eV": {"r²SCAN": -0.17, "LAK": -0.17, "HSE06": -0.19}}, {"line": "O 1s of atom 144", "neighbours_(and_how_many_O_each_metal_has)": "Zn at 2.01 Å (4 O), In at 2.12 Å (5 O), In at 2.24 Å (5 O)", "initial-state_shift_in_r²SCAN_eV": 0.15, "shift_with_the_hole_eV": {"r²SCAN": -0.09, "LAK": -0.06, "HSE06": -0.07}}], "initial-state_shifts_of_all_its_atoms_in_r²SCAN_eV": {"In": {"atoms": 36, "standard_deviation": 0.24, "least": -0.63, "most": 0.45, "mean_by_neighbours,_where_three_or_more_have_them": {"the 16 with 5 O": 0.05, "the 18 with 6 O": -0.08}}, "Zn": {"atoms": 36, "standard_deviation": 0.19, "least": -0.39, "most": 0.38, "mean_by_neighbours,_where_three_or_more_have_them": {"the 33 with 4 O": 0.0, "the 3 with 5 O": -0.04}}, "O": {"atoms": 90, "standard_deviation": 0.28, "least": -0.9, "most": 0.59, "mean_by_neighbours,_where_three_or_more_have_them": {"the 9 with In2Zn": -0.28, "the 27 with In2Zn2": 0.05, "the 4 with In3": -0.19, "the 23 with In3Zn": 0.05, "the 7 with In4": 0.01, "the 4 with InZn2": -0.31, "the 9 with InZn3": 0.16, "the 5 with Zn4": 0.16}}}, "mean_binding_energy_of_O_1s_less_a_metal_line's,_less_the_same_in_its_crystalline_oxide_eV": {"In 3d, against In₂O₃": {"r²SCAN": 0.03, "LAK": 0.0, "HSE06": -0.01}, "Zn 2p, against ZnO": {"r²SCAN": -0.56, "LAK": -0.55, "HSE06": -0.53}}, "mean_seconds_for_one_hole_on_16_vCPUs,_with_the_last_two_starting_from_r²SCAN's_orbitals": {"the start in PBEsol": 187, "r²SCAN": 433, "LAK": 466, "HSE06": 1984}, "run_times": ["r²SCAN ground state, with core levels and field gradients, in VASP (162 atoms): 546 s on 16 vCPUs (Intel Xeon).", "single points with a core hole in r²SCAN, then LAK, then HSE06, in VASP, 12 runs (162 atoms): 2,281 to 4,574 s each on 16 vCPUs (AMD EPYC, Intel Xeon).", "LAK ground state, with core levels and field gradients, in VASP (162 atoms): 934 s on 16 vCPUs (AMD EPYC).", "HSE06 ground state, with core levels and field gradients, in VASP (162 atoms): 3,291 s on 16 vCPUs (AMD EPYC)."]}